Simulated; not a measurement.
{"formula": "KSr3IrO6", "space_group": "R-3c", "property": "refractive index and optical absorption", "method": {"name": "r²SCAN by independent particles, moved to HSE06's gap, without excitons, local fields, phonons or spin–orbit coupling", "program": "dft", "known_error": "Our tests don't cover a spectrum that fails its checks."}, "notes": ["Optical spectrum by independent particles, in the DFT code with r²SCAN, without excitons, local fields, phonons or spin–orbit coupling. Every transition is moved up by 1.18 eV, which makes the least direct gap 1.31 eV, as in HSE06. That is also its band gap.", "The remaining notes are on the crystal's structure and ground state.", "The ground state's two gaps alone don't show whether spin–orbit coupling has inverted the bands.", "The magnetic orders were compared without spin–orbit coupling, which is strong on Ir, and can change which is lowest.", "r²SCAN can choose the wrong magnetic order, or give one to a crystal that really has none."], "caution": "Some of these results are doubtful; see the notes after them.", "structure": {"cell": {"a": 9.627, "c": 12.212}, "sites": [["K", "6a", 0, 0, 0.25], ["Sr", "18e", 0.3598, 0, 0.25], ["Ir", "6b", 0, 0, 0], ["O", "36f", 0.0277, 0.1857, 0.4096]], "relaxed_in": "r²SCAN", "starting_structure": "a calculated one from the Open Quantum Materials Database"}, "values": {"refractive_index_at_589_nm": null, "onset_of_direct_absorption_at_1_per_μm_eV": null}, "ground_state": {"method": "r²SCAN", "program": "dft", "energy_above_hull_meV_per_atom": 0, "magnetic_order": "antiferromagnetic"}, "notes_on_the_results": {"notes": ["The unshifted direct gap is under 0.15 eV. The dipoles grow as one over that gap, and a shift doesn't shrink them, so the absorption near the edge can be far too high. So none of the figures in these notes is given as a value.", "The transition across r²SCAN's least direct gap, at Γ, is forbidden or nearly so: its Kane energy 2|p|²/m is under 0.01 eV. No transition at that point up to 3.0 eV higher has a mean Kane energy of 1 eV.", "Averaged over polarisations, absorption reaches 1 per μm (10⁴ cm⁻¹) at 1.41 eV, which is 0.10 eV above the band gap of 1.31 eV, and 10 per μm at 2.30 eV. At 589 nm (2.10 eV) it is 3.2 per μm.", "The polarisations' onsets lie close together: their spread, from where one reaches 1 per μm to where all do, is 0.06 eV.", "Up to 8 eV, the mean ε₂, smoothed by 0.1 eV, has 5 peaks, of which the lowest in energy and the most prominent are 0.82 at 1.6 eV, 4.0 at 2.4 eV, 3.7 at 3.7 eV and 4.8 at 6.8 eV.", "With the ions held, the mean permittivity is 4.76 in the static limit, for a long-wave index of 2.18 and a birefringence of 0.096. At 589 nm the mean refractive index is 2.39 (2.50 across c and 2.17 along c), with a birefringence of 0.327. That photon's energy lies above the direct gap, so the index there is the real part of a complex one, and can change fast with the wavelength. The mean index doesn't rise from 656 nm to 486, where it is 2.36 and 1.37, so it has no Abbe number.", "Sunlight (AM1.5G) offers 35.6 mA/cm² above the band gap of 1.31 eV, of which a film 500 nm thick on a mirror, with no reflection at its front, absorbs 24.9. With only the radiative loss of a perfect absorber with that gap, the film's efficiency would be 23.1%.", "The shift exceeds the gap that it corrects, so the strength of the absorption near the edge is uncertain. In a magnet one shift for all transitions is crude, and those within an ion's own shell, which colour many such crystals, are missing. If p, d or f levels of Ir form a band edge, spin–orbit coupling mixes them, which can brighten a weak or forbidden transition, though not one that parity forbids.", "HSE06 can hold up moments and open a false gap in a compound of a 4d or 5d metal that is really a metal, as many ruthenates and molybdates are.", "The remaining notes are on the crystal's structure and ground state.", "Without a U, the gap in r²SCAN of a compound with moments on an open d shell can be several times too narrow.", "By the formula's charges, its Ir has four 5d electrons, and in an octahedron spin–orbit coupling usually leaves such an ion with no moment (J = 0). So the real crystal may well have no moments on Ir, and no order of them. In our tests K₂OsBr₆ and Ba₂YIrO₆ kept their moments even with the coupling, though both are really non-magnetic (Warzanowski et al., doi:10.1103/PhysRevB.108.125120, 2023; and Hammerath et al., arXiv:1707.06027, 2017)."]}, "run_times": {"this_property": ["HSE06 single point with band energies (22 atoms, 3×3×3 k-mesh, bands at 3 k-points, spin-polarised): 42 s on 16 vCPUs (AMD EPYC).", "r²SCAN single point with independent-particle optics (22 atoms, 112 k-points, 201 bands, k·p interpolation between the k-points, spin-polarised): 64 s on 16 vCPUs (Intel Xeon).", "r²SCAN single point with independent-particle optics (22 atoms, 112 k-points, 1 k-point for the optics, 66 empty bands, spin-polarised): 61 s on 16 vCPUs (Intel Xeon).", "Together these used 45 vCPU-minutes."]}}